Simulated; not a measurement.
{"formula": "Sr2Zn4GaAl3", "space_group": "P-4m2", "property": "electric field gradients and quadrupole couplings", "method": {"name": "r²SCAN", "program": "dft", "known_error": "In our tests on 74 crystals, 83 quadrupole couplings of various elements lay typically 10% from the measured ones, and within 25% four times in five, though small ones can be far off."}, "notes": ["The gradients are for atoms at rest. Vzz is the tensor's principal value of largest size. A coupling is the size of eQVzz/h, for the isotope's tabulated quadrupole moment Q (Stone, IAEA, INDC(NDS)-0833, 2021). A site's number counts its element's sites in the structure's order."], "caution": "Some of these results are doubtful; see the notes after them.", "structure": {"cell": {"a": 4.324, "c": 10.996}, "sites": [["Sr", "2g", 0, 0.5, 0.2495], ["Zn", "1a", 0, 0, 0], ["Zn", "1b", 0.5, 0.5, 0], ["Zn", "2g", 0, 0.5, 0.6355], ["Ga", "1c", 0.5, 0.5, 0.5], ["Al", "1d", 0, 0, 0.5], ["Al", "2g", 0, 0.5, 0.8707]], "relaxed_in": "r²SCAN", "starting_structure": "a calculated one from the Alexandria database"}, "values": {"sites": {"Sr": {"Vzz_1e21_V_per_m2": 2.29, "asymmetry": 0.3, "isotope": "87Sr", "quadrupole_coupling_size_MHz": 16.9, "highest_NQR_line_MHz": 2.8}, "Zn1": {"Vzz_1e21_V_per_m2": -2.52, "asymmetry": 0.0, "isotope": "67Zn", "quadrupole_coupling_size_MHz": 7.43, "highest_NQR_line_MHz": 2.23}, "Zn2": {"Vzz_1e21_V_per_m2": -2.52, "asymmetry": 0.0, "isotope": "67Zn", "quadrupole_coupling_size_MHz": 7.44, "highest_NQR_line_MHz": 2.23}, "Zn3": {"Vzz_1e21_V_per_m2": 1.06, "asymmetry": 0.91, "isotope": "67Zn", "quadrupole_coupling_size_MHz": 3.13, "highest_NQR_line_MHz": 0.839}, "Ga": {"Vzz_1e21_V_per_m2": -3.6, "asymmetry": 0.0, "isotope": "69Ga", "quadrupole_coupling_size_MHz": 14.9, "highest_NQR_line_MHz": 7.45}, "Al1": {"Vzz_1e21_V_per_m2": -1.88, "asymmetry": 0.0, "Vzz_axis": "along c", "isotope": "27Al", "quadrupole_coupling_size_MHz": 6.66, "highest_NQR_line_MHz": 2.0}, "Al2": {"Vzz_1e21_V_per_m2": -0.02}}}, "ground_state": {"method": "r²SCAN", "program": "dft", "energy_above_hull_meV_per_atom": 52, "magnetic_order": "none"}, "notes_on_the_results": {"notes": ["At Al2, a coarser mesh of k-points changes the gradient by 42%.", "By Löwdin's projections, Al1's p orbital along the axis of Vzz holds 0.99 electrons, and the two across it 0.75 each on average; Al2's p orbital along the axis of Vzz holds 0.97 electrons, and the two across it 0.97 each on average. These counts move charge from anions to cations, so they compare only between sites with like neighbours, and to about 0.03 electron. In our tests such counts followed large changes of a gradient, but not always those of about 10%.", "At Sr, Zn1, Zn2, Zn3 and Ga, a coarser mesh of k-points may change the gradient by up to a quarter, or by 0.04 × 10²¹ V/m² where it is small.", "At Al2 the asymmetry comes out as 0.07, with Vzz at right angles to c, and 27Al's coupling and highest NQR line as 0.084 and 0.025 MHz. Only Vzz is given as a value, and it shows only that the gradient is near zero, since in a metal so small a one may be mostly the k-mesh's noise.", "Where the asymmetry is near 1, Vzz's sign and axis say little."]}, "run_times": {"this_property": ["r²SCAN single point with electric field gradients, 2 runs (10 atoms): 13 s (968 k-points) and 22 s (1,960 k-points) on 16 vCPUs (AMD EPYC).", "r²SCAN single point (10 atoms, 432 k-points): 26 s on 4 vCPUs (AMD EPYC).", "Together these used 11 vCPU-minutes."]}}